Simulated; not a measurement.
{"formula": "C3H9AlO9", "space_group": "R-3", "property": "refractive index and optical absorption", "method": {"name": "r²SCAN+rVV10 by independent particles, moved to HSE06's gap, without excitons, local fields, phonons or spin–orbit coupling", "program": "dft", "known_error": "In our tests on three crystals of molecules or rare-gas atoms the refractive index was 6 to 9% too high, partly because their relaxed cells are denser than the measured ones."}, "notes": ["The onsets rest on HSE06's gap, which is too narrow in such crystals, and leave out excitons, which lower a real edge and so take back much of that error, or reverse it. In our two tests, that gap lay 0.3 and 0.4 eV above the measured edge of absorption.", "Coordinates of k are in the reciprocal axes of the conventional cell.", "The remaining notes are on the crystal's structure and ground state.", "In a crystal of molecules, the gap in r²SCAN+rVV10 was typically 35 to 45% narrower than by G₀W₀ in our tests."], "values": {"refractive_index_at_long_wavelengths": 1.48, "electronic_permittivity": 2.18, "refractive_index_at_589_nm": 1.49, "birefringence_at_long_wavelengths": 0.001, "birefringence_at_589_nm": 0.001, "abbe_number": 66, "onset_of_direct_absorption_at_1_per_μm_eV": 7.16, "onset_above_band_gap_eV": 0.1, "onset_of_direct_absorption_at_10_per_μm_eV": 7.57, "direct_absorption_at_589_nm_per_μm": 0, "efficiency_of_an_ideal_solar_cell_0.5_μm_thick_by_direct_absorption_percent": 0.0}, "structure": {"cell": {"a": 9.498, "c": 16.7}, "sites": [["Al", "6c", 0, 0, 0.228], ["H", "18f", 0.013, 0.2636, 0.276], ["H", "18f", 0.0255, 0.2657, 0.1144], ["H", "18f", 0.0888, 0.8801, 0.6609], ["C", "18f", 0.0648, 0.5409, 0.7837], ["O", "18f", 0.0071, 0.8441, 0.7051], ["O", "18f", 0.0151, 0.8446, 0.1637], ["O", "18f", 0.0348, 0.444, 0.2593]], "relaxed_in": "r²SCAN+rVV10", "starting_structure": "a measured one from the Crystallography Open Database"}, "ground_state": {"method": "r²SCAN+rVV10", "program": "dft", "energy_above_hull_meV_per_atom": 66, "magnetic_order": "none"}, "notes_on_the_results": {"notes": ["Every transition is moved up by 1.40 eV, which makes the least direct gap 7.14 eV, as in HSE06. The band gap in HSE06 is 7.06 eV, and without phonons nothing is absorbed between the two.", "The transition across r²SCAN+rVV10's least direct gap, at a point near k = (0.78, −0.62, 0.43), is weak: its Kane energy 2|p|²/m is 0.02 eV, as a mean over polarisations (0.03 across c and 0.00 along c). The first transition at that point whose mean Kane energy is 1 eV or more lies 0.91 eV higher.", "Some polarisation reaches 1 per μm at 7.15 eV, and at 7.33 eV all of them do, a spread of 0.18 eV. By axis, it is first reached at 7.15 eV across c and 7.33 eV along c. In between, the strongest absorption falls back to 0.98 per μm, at 7.26 eV.", "Up to 14 eV, the mean ε₂, smoothed by 0.1 eV, has peaks of 2.8 at 8.3 eV, 1.6 at 11.4 eV and 1.6 at 13.2 eV."]}, "run_times": {"this_property": ["HSE06 single point with band energies (44 atoms, 3×3×3 k-mesh, bands at 5 k-points): 28 s on 16 vCPUs (AMD EPYC).", "r²SCAN+rVV10 single point with independent-particle optics (44 atoms, 50 k-points, 191 bands, k·p interpolation between the k-points): 25 s on 16 vCPUs (AMD EPYC).", "r²SCAN+rVV10 single point with independent-particle optics (44 atoms, 50 k-points, 1 k-point for the optics, 77 empty bands): 14 s on 16 vCPUs (AMD EPYC).", "Together these used 18 vCPU-minutes."]}}